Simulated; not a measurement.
{"formula": "LiCa2Br5", "space_group": "Cmcm", "property": "refractive index and optical absorption", "method": {"name": "r²SCAN+rVV10 by independent particles, moved to HSE06's gap, without excitons, local fields, phonons or spin–orbit coupling", "program": "dft", "known_error": "In our tests on 54 crystals with direct gaps over 1.2 eV, it missed the refractive index measured below the gap by 3% on average, while Abbe numbers were about a quarter too high, and absorption near the edge was often only half the measured."}, "notes": ["The onsets rest on HSE06's gap, which is too narrow in such halides, and leave out excitons, which lower a real edge and so take back part of that error. In our tests on five, that gap lay from 1.5 eV under the measured edge of absorption to 0.3 above it.", "The remaining notes are on the crystal's structure and ground state.", "The gap of a halide in r²SCAN+rVV10 is typically 25 to 35% too narrow, by our tests."], "caution": "Some of these results are doubtful; see the notes after them.", "structure": {"cell": {"a": 5.687, "b": 13.344, "c": 13.788}, "sites": [["Li", "4c", 0, 0.1948, 0.25], ["Ca", "8f", 0, 0.1463, 0.5645], ["Br", "4c", 0, 0.7491, 0.25], ["Br", "8f", 0, 0.0555, 0.1221], ["Br", "8f", 0, 0.3264, 0.0644]], "relaxed_in": "r²SCAN+rVV10", "starting_structure": "a calculated one from the Alexandria database"}, "values": {"refractive_index_at_long_wavelengths": 1.72, "electronic_permittivity": 2.95, "refractive_index_at_589_nm": 1.75, "refractive_index_at_589_nm_by_polarisation": {"along a": 1.74, "along b": 1.75, "along c": 1.76}, "birefringence_at_long_wavelengths": 0.013, "birefringence_at_589_nm": 0.013, "abbe_number": 34, "onset_of_direct_absorption_at_1_per_μm_eV": 6.05, "onset_above_band_gap_eV": 0.37, "onset_of_direct_absorption_at_10_per_μm_eV": 6.23, "direct_absorption_at_589_nm_per_μm": 0, "efficiency_of_an_ideal_solar_cell_0.5_μm_thick_by_direct_absorption_percent": 0.0}, "ground_state": {"method": "r²SCAN+rVV10", "program": "dft", "energy_above_hull_meV_per_atom": 64, "magnetic_order": "none"}, "notes_on_the_results": {"notes": ["Every transition is moved up by 0.57 eV, which makes the least direct gap 5.68 eV, as in HSE06. That is also its band gap.", "The transition across r²SCAN+rVV10's least direct gap, at Γ, is allowed: its Kane energy 2|p|²/m is 1.11 eV, as a mean over polarisations (0.00 along a, 0.00 along b and 3.3 along c).", "Direct absorption that is under 1 per μm, but can still matter in a thick piece, begins at the least direct gap of 5.68 eV.", "Some polarisation reaches 1 per μm at 5.75 eV, and at 6.15 eV all of them do, a spread of 0.41 eV. By axis, it is first reached at 6.15 eV along a, 6.07 eV along b and 5.75 eV along c.", "Up to 13 eV, the mean ε₂, smoothed by 0.1 eV, has a peak of 4.7 at 8.6 eV.", "Spin–orbit coupling, which is left out, narrows the band gap by 0.06 eV, and may move the onsets by as much."]}, "run_times": {"this_property": ["HSE06 single point with band energies (16 atoms, 12 k-points, bands at 4 k-points): 10 s on 16 vCPUs (Intel Xeon).", "r²SCAN+rVV10 single point with independent-particle optics (16 atoms, 30 k-points, 169 bands, k·p interpolation between the k-points): 47 s on 4 vCPUs (AMD EPYC).", "r²SCAN+rVV10 single point with independent-particle optics (16 atoms, 30 k-points, 1 k-point for the optics, 69 empty bands): 22 s on 4 vCPUs (AMD EPYC).", "Together these used 7.3 vCPU-minutes."]}}